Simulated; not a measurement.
{"formula": "La2Ti2O7", "space_group": "P2_1", "property": "a calculation that gave no result", "of": "relaxed structure and ground state", "method": {"name": "r²SCAN", "program": "VASP 6.6.1", "in_general": "The crystal is relaxed with density functional theory in VASP, a plane-wave PAW code, using r²SCAN, a meta-GGA functional, with spin. DFT starts from a learned potential's guess (PET-MAD or PET-OMat) where that lies near the starting structure, and from the starting structure too where the guess goes far. A few collinear magnetic orders are tried wherever a moment survives, and the relaxation keeps the starting symmetry unless such an order lowers it. All this is at 0 K, for perfectly ordered crystals, without zero-point energy, spin–orbit coupling, a Hubbard U or long-range dispersion forces. VASP gives the energies, forces and stresses, and our own optimiser moves the atoms and the cell, with the stress corrected for the finite cutoff."}, "notes": ["Its times may leave out other runs that it had begun."], "structure": {"relaxed_in": null, "starting_structure": "a measured one from the Crystallography Open Database", "before_relaxation": {"space_group": "P2_1", "cell": {"a": 7.8, "b": 5.546, "c": 13.011, "beta": 98.6}, "sites": [["La", "2a", 0.1475, 0, 0.0836], ["La", "2a", 0.2259, 0.587, 0.4007], ["La", "2a", 0.2789, 0.0913, 0.6138], ["La", "2a", 0.3502, 0.5387, 0.8909], ["Ti", "2a", 0.032, 0.5783, 0.6191], ["Ti", "2a", 0.078, 0.0467, 0.8228], ["Ti", "2a", 0.4167, 0.5438, 0.1737], ["Ti", "2a", 0.4729, 0.0815, 0.38], ["O", "2a", 0.03, 0.3173, 0.516], ["O", "2a", 0.033, 0.8813, 0.687], ["O", "2a", 0.089, 0.7873, 0.909], ["O", "2a", 0.098, 0.3723, 0.726], ["O", "2a", 0.121, 0.2633, 0.932], ["O", "2a", 0.175, 0.6203, 0.2], ["O", "2a", 0.224, 0.0423, 0.391], ["O", "2a", 0.275, 0.6433, 0.59], ["O", "2a", 0.327, 0.0183, 0.812], ["O", "2a", 0.387, 0.2723, 0.102], ["O", "2a", 0.401, 0.7523, 0.06], ["O", "2a", 0.441, 0.3863, 0.311], ["O", "2a", 0.479, 0.3153, 0.52], ["O", "2a", 0.483, 0.8783, 0.271]]}}, "notes_on_the_results": {"notes": ["It was stopped before it finished."]}, "run_times": {"this_calculation": ["The learned potential PET-MAD, first guess at the structure, which DFT may not use (44 atoms): 22 s on 4 vCPUs (AMD EPYC).", "VASP, r²SCAN single point (44 atoms, 12 k-points, spin-polarised, light settings): 71 min on 16 vCPUs (AMD EPYC).", "The learned potential PET-OMat, finite-difference Hessian to precondition DFT's relaxation (44 atoms): 40 s on 4 vCPUs (AMD EPYC).", "VASP, r²SCAN relaxation (44 atoms, 12 k-points, 4 steps): 87 min on 16 vCPUs (AMD EPYC).", "VASP, r²SCAN single point, unfinished (44 atoms, 48 k-points): 6.0 h on 16 vCPUs (AMD EPYC).", "Together these used 138 vCPU-hours."]}}